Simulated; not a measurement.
{"material": "amorphous SiO₂/largely crystalline HfO₂ with an oxide layer of 50% Dy and 50% Ga", "family": "dipole layers between amorphous silica and largely crystalline hafnia", "design": {"dopant": "Ga", "codopant": "Dy", "share": 50}, "added_cations_1e14_per_cm2": {"Dy": 3.63, "Ga": 3.63}, "method": "Learned potentials made this structure. NEP89 quenched the two films, and PET-MAD relaxed them, and then, with every mass set to 25 u, melted the middle of the stack at 5000 K, held it at 3200 K for 4.5 ps, cooled it to 1400 K in 9 ps and then to 100 K, and relaxed it. r²SCAN in our DFT code at 500 eV (PAW, Γ point, dipole correction) then relaxed it for up to 12 steps, towards 0.12 eV/Å. Atoms tagged 0 stayed where the potentials put them, and those tagged 2 moved as one body. The undoped stacks' and crystalline oxides' values were calculated beforehand in our DFT code, with the same PAW files. A threshold shift is the vacuum step of a blank, which is the same stack with a layer of HfO₂, less this stack's. The learned potential is poor for open 4f shells, so it melted Y in place of Dy, and only the DFT relaxation tells the two apart. There Dy is trivalent, with its 4f electrons held in the core, so their levels are left out of the gap.", "check_against_measurements": "This method missed its check: for six elements, differences between mean shifts were 0.32 V off, where 0.25 was allowed and predicting no change gives 0.44. That supports a large change's direction, and not its size. The other quantities are unchecked. Measured with Dy alone, in other stacks: about −0.25 V from a 1 nm cap, of which an unknown share reached the interface (Van Elshocht et al., Journal of Vacuum Science and Technology B 27, 209, 2009). No measured shift was compared for Ga.", "limits": "There is no silicon channel, gate metal or fixed charge, and the layer was put at the interface by hand. The potentials have no explicit long-range electrostatics. PET-MAD's energies favour large dipoles more than r²SCAN's do, so it probably exaggerates differences between layers. The slab's free faces can set its gap. The melt's height is fixed by an assumed volume for each oxide, which the added thickness mostly repeats.", "note": "This is one small glass. Its step scatters from glass to glass by 0.6 to 1.2 V, depending on the layer, so only the mean of many is a prediction. A state's shares are as our DFT code divides it among the atoms, and another division would give other shares.", "caution": "Some of these results are doubtful; see the notes after them.", "zero_of_the_shifts": "The blank only adds HfO₂ to HfO₂, which should shift nothing, yet its vacuum step lies 0.26 ± 0.05 V from that of the stack with no layer, for an unknown cause. So the zero of these shifts is unsure by about that much, and those from the blank were mostly more negative than the measured ones. This layer's mean shift is negative from the blank and positive from the stack with no layer, so the calculation doesn't show which way it moves a threshold.", "threshold_shift_of_all_cells_V": {"mean": -0.204, "standard_error": 0.069, "cells": 127, "mean_from_the_stack_with_no_layer": 0.061}, "r2SCAN": {"vacuum_step_hafnia_less_silica_eV": -1.34, "slab_gap_eV": 3.926, "highest_filled_state_shares": {"O": 0.93, "Si": 0.02, "Hf": 0.03, "Dy": 0.02, "Ga": 0.0}, "lowest_empty_state_shares": {"O": 0.55, "Si": 0.01, "Hf": 0.17, "Dy": 0.07, "Ga": 0.21}, "threshold_shift_V": -0.23, "largest_force_left_eV_per_angstrom": 0.116, "dopants": {"Dy": {"effective_coordination_number": 4.59, "oxygen_bond_angstrom": 2.232, "share_of_its_oxygens_on_Si": 0.61, "share_of_its_oxygens_on_Hf": 0.56}, "Ga": {"effective_coordination_number": 4.31, "oxygen_bond_angstrom": 1.866, "share_of_its_oxygens_on_Si": 0.28, "share_of_its_oxygens_on_Hf": 0.72}}, "Si_O_Si_bridges": 42, "oxygens_on_one_Si": 12, "O_O_bonds": 0}, "structure_from_the_learned_potentials": {"cell_angstrom": [10.5, 10.5, 29.0], "elements": "O Si Si O O Si Si O O Si O O O O O O Si Si O O O O O Si O O O O O Si O O Si Si Si O O O O O Si O Si O O Si O Si O O O O O O Si Si Si O Si O Si O O O O O Si Si Si O O O O O O O Hf O O Hf Hf O Hf O Hf O O Hf O O O Hf O O Hf O Hf O O Hf O O O O Hf O O O Hf Hf O O O Hf O Hf O Hf O O O Hf O Hf O Hf O O O Hf O O Hf O O Hf O Hf O O O Hf O O Dy Dy O O O O O Ga Ga O Dy O O O Ga O Ga O O Dy", "tags": "01110110100100100000110011110000010110001101001101000110001101001101100012212112121121211212222111121122221221122221211121122112121112212211212211111111111111111111", "positions_angstrom": [[3.617, 1.126, 7.478], [1.631, 1.057, 10.73], [9.548, 1.628, 11.989], [8.872, 1.338, 10.546], [2.63, 7.328, 5.651], [3.879, 7.794, 13.956], [3.47, 3.134, 13.92], [6.095, 4.151, 5.888], [9.28, 7.694, 17.103], [1.507, 3.139, 6.274], [9.418, 0.23, 6.105], [1.36, 7.875, 9.855], [2.141, 4.634, 6.035], [0.182, 6.115, 6.097], [5.898, 2.839, 10.345], [10.441, 2.784, 5.942], [6.279, 2.517, 6.078], [1.749, 6.162, 6.427], [7.219, 9.412, 6.957], [8.988, 1.961, 8.028], [2.346, 7.413, 13.916], [4.007, 3.119, 12.36], [2.459, 2.173, 5.377], [8.832, 9.543, 7.058], [4.598, 3.785, 14.925], [4.136, 8.783, 10.688], [6.75, 4.878, 12.808], [4.095, 9.21, 13.208], [9.32, 8.074, 6.662], [2.61, 7.685, 8.747], [4.846, 8.746, 6.418], [6.202, 2.205, 7.677], [6.778, 5.261, 6.879], [6.317, 6.38, 12.549], [9.443, 6.507, 7.033], [0.646, 0.743, 9.505], [6.356, 2.173, 12.998], [1.699, 2.822, 7.869], [9.465, 6.393, 8.665], [7.808, 2.2, 5.627], [0.068, 6.764, 9.962], [4.972, 6.677, 13.44], [3.26, 8.761, 6.194], [9.64, 7.399, 11.188], [5.09, 1.649, 5.362], [9.194, 1.832, 6.403], [2.85, 1.851, 10.044], [3.855, 9.928, 11.8], [9.324, 9.931, 8.556], [9.76, 5.697, 13.281], [3.969, 6.852, 9.06], [2.619, 8.9, 7.672], [6.53, 4.688, 8.378], [2.297, 10.389, 11.607], [5.282, 2.242, 11.747], [3.077, 2.262, 8.505], [6.088, 8.315, 7.324], [6.265, 6.781, 6.834], [9.225, 7.131, 12.751], [0.692, 1.98, 11.741], [3.602, 1.123, 5.847], [9.289, 0.444, 12.971], [8.343, 5.433, 6.534], [1.749, 6.509, 8.035], [9.155, 3.091, 12.578], [2.022, 3.904, 14.061], [5.746, 3.326, 8.756], [9.564, 0.904, 9.147], [5.043, 7.62, 10.015], [5.972, 8.356, 8.957], [3.092, 10.142, 5.344], [4.138, 3.494, 8.605], [9.754, 3.012, 18.91], [0.286, 7.951, 21.632], [0.334, 9.702, 23.587], [3.263, 1.56, 14.359], [1.7, 9.7, 22.112], [1.497, 6.29, 20.049], [0.167, 2.358, 15.913], [6.949, 2.693, 22.131], [0.319, 7.897, 19.388], [5.538, 0.948, 21.642], [8.97, 2.846, 16.947], [1.767, 4.279, 18.16], [9.541, 4.444, 23.223], [4.726, 3.137, 18.691], [8.393, 9.698, 23.652], [1.318, 4.165, 16.157], [1.45, 9.701, 20.001], [8.06, 4.443, 21.844], [4.359, 7.76, 15.564], [6.949, 6.194, 22.13], [3.136, 9.698, 23.646], [8.395, 6.198, 23.652], [1.7, 2.699, 22.109], [6.6, 8.3, 17.626], [10.408, 0.958, 19.387], [6.558, 9.701, 19.926], [7.558, 4.54, 17.751], [6.952, 9.695, 22.126], [1.346, 0.929, 17.976], [3.733, 0.755, 19.197], [5.579, 2.694, 23.603], [5.533, 4.443, 21.644], [1.699, 6.2, 22.112], [2.815, 7.951, 21.828], [6.859, 6.241, 20.048], [8.063, 7.945, 21.839], [9.539, 7.946, 23.222], [0.412, 4.562, 19.586], [5.039, 5.935, 18.301], [5.535, 7.939, 21.644], [8.394, 2.693, 23.656], [9.541, 0.947, 23.221], [5.58, 6.192, 23.603], [5.063, 9.382, 16.624], [0.284, 4.449, 21.631], [5.696, 1.039, 19.436], [9.633, 6.1, 19.194], [1.403, 8.343, 17.778], [0.336, 2.7, 23.588], [1.87, 0.97, 15.8], [2.76, 2.726, 16.569], [4.282, 4.448, 23.224], [5.578, 9.696, 23.593], [6.173, 4.486, 19.274], [9.512, 9.534, 19.236], [2.817, 0.948, 21.826], [1.48, 2.619, 20.063], [4.282, 7.947, 23.224], [5.63, 10.203, 15.02], [6.103, 0.581, 17.492], [2.842, 2.493, 18.567], [2.813, 4.452, 21.828], [0.335, 6.198, 23.589], [8.256, 9.523, 17.548], [0.288, 0.953, 21.63], [4.284, 0.946, 23.223], [4.132, 8.66, 18.579], [6.86, 2.632, 19.99], [8.066, 0.946, 21.836], [5.689, 7.823, 19.417], [3.137, 2.699, 23.639], [3.136, 6.201, 23.644], [5.788, 1.709, 15.255], [4.34, 5.654, 16.278], [9.927, 4.778, 16.613], [8.372, 10.028, 15.704], [7.593, 7.334, 12.868], [8.889, 1.019, 17.883], [3.209, 10.248, 16.66], [9.543, 9.883, 14.37], [7.608, 3.484, 13.502], [0.738, 9.985, 15.163], [0.98, 7.754, 15.587], [4.836, 0.685, 11.571], [7.709, 2.92, 15.296], [9.868, 8.149, 13.86], [2.59, 9.733, 18.486], [0.637, 5.357, 10.515], [8.788, 5.971, 17.557], [5.827, 6.66, 11.016], [2.233, 5.9, 16.11], [0.574, 4.372, 12.327]]}, "structure_after_r2SCAN": {"cell_angstrom": [10.5, 10.5, 29.0], "elements": "O Si Si O O Si Si O O Si O O O O O O Si Si O O O O O Si O O O O O Si O O Si Si Si O O O O O Si O Si O O Si O Si O O O O O O Si Si Si O Si O Si O O O O O Si Si Si O O O O O O O Hf O O Hf Hf O Hf O Hf O O Hf O O O Hf O O Hf O Hf O O Hf O O O O Hf O O O Hf Hf O O O Hf O Hf O Hf O O O Hf O Hf O Hf O O O Hf O O Hf O O Hf O Hf O O O Hf O O Dy Dy O O O O O Ga Ga O Dy O O O Ga O Ga O O Dy", "tags": "01110110100100100000110011110000010110001101001101000110001101001101100012212112121121211212222111121122221221122221211121122112121112212211212211111111111111111111", "positions_angstrom": [[3.617, 1.126, 7.478], [1.626, 1.058, 10.729], [9.53, 1.638, 11.954], [8.855, 1.352, 10.516], [2.63, 7.328, 5.651], [3.945, 7.873, 13.849], [3.583, 3.27, 13.742], [6.095, 4.151, 5.888], [9.539, 7.899, 17.219], [1.507, 3.139, 6.274], [9.418, 0.23, 6.105], [1.356, 7.901, 9.838], [2.141, 4.634, 6.035], [0.182, 6.115, 6.097], [5.996, 2.848, 10.304], [10.441, 2.784, 5.942], [6.279, 2.517, 6.078], [1.749, 6.162, 6.427], [7.219, 9.412, 6.957], [8.988, 1.961, 8.028], [2.409, 7.564, 13.694], [4.104, 3.247, 12.19], [2.459, 2.173, 5.377], [8.832, 9.543, 7.058], [4.69, 3.941, 14.75], [4.071, 8.862, 10.568], [6.796, 4.912, 12.676], [4.289, 9.242, 13.078], [9.32, 8.074, 6.662], [2.61, 7.685, 8.747], [4.846, 8.746, 6.418], [6.202, 2.205, 7.677], [6.778, 5.261, 6.879], [6.353, 6.423, 12.541], [9.443, 6.507, 7.033], [0.644, 0.729, 9.507], [6.391, 2.221, 12.953], [1.699, 2.822, 7.869], [9.465, 6.393, 8.665], [7.808, 2.2, 5.627], [0.071, 6.79, 9.942], [5.05, 6.684, 13.516], [3.26, 8.761, 6.194], [9.649, 7.425, 11.173], [5.09, 1.649, 5.362], [9.194, 1.832, 6.403], [2.835, 1.854, 10.036], [3.896, 9.993, 11.721], [9.324, 9.931, 8.556], [9.803, 5.708, 13.237], [3.969, 6.852, 9.06], [2.619, 8.9, 7.672], [6.53, 4.688, 8.378], [2.323, 10.43, 11.634], [5.349, 2.282, 11.686], [3.077, 2.262, 8.505], [6.088, 8.315, 7.324], [6.265, 6.781, 6.834], [9.261, 7.151, 12.739], [0.676, 1.972, 11.73], [3.602, 1.123, 5.847], [9.249, 0.438, 12.908], [8.343, 5.433, 6.534], [1.749, 6.509, 8.035], [9.159, 3.111, 12.518], [2.119, 4.007, 13.873], [5.746, 3.326, 8.756], [9.565, 0.903, 9.138], [5.011, 7.667, 10.004], [5.972, 8.356, 8.957], [3.092, 10.142, 5.344], [4.138, 3.494, 8.605], [10.063, 3.22, 18.686], [0.587, 8.152, 21.365], [0.635, 9.903, 23.32], [3.404, 1.683, 14.148], [2.001, 9.901, 21.845], [1.801, 6.512, 19.768], [0.289, 2.508, 15.725], [7.25, 2.894, 21.863], [0.527, 8.084, 19.109], [5.839, 1.149, 21.375], [9.127, 3.023, 16.805], [2.102, 4.488, 17.892], [9.842, 4.645, 22.955], [4.997, 3.325, 18.275], [8.694, 9.899, 23.385], [1.465, 4.305, 15.946], [1.727, 9.889, 19.751], [8.361, 4.644, 21.576], [4.341, 7.923, 15.47], [7.25, 6.395, 21.863], [3.437, 9.899, 23.379], [8.696, 6.398, 23.385], [2.001, 2.9, 21.842], [6.786, 8.404, 17.389], [10.664, 1.173, 19.191], [6.9, 9.893, 19.604], [7.763, 4.729, 17.579], [7.253, 9.896, 21.858], [1.558, 1.103, 17.737], [3.995, 0.974, 18.987], [5.88, 2.894, 23.335], [5.834, 4.644, 21.377], [2.0, 6.401, 21.844], [3.116, 8.151, 21.561], [7.132, 6.427, 19.78], [8.365, 8.146, 21.571], [9.84, 8.147, 22.955], [0.753, 4.765, 19.336], [5.183, 6.14, 18.163], [5.836, 8.14, 21.376], [8.695, 2.894, 23.388], [9.842, 1.148, 22.954], [5.881, 6.393, 23.336], [5.28, 9.493, 16.392], [0.585, 4.65, 21.363], [5.946, 1.223, 19.191], [9.897, 6.227, 19.095], [1.649, 8.542, 17.519], [0.637, 2.9, 23.32], [2.009, 1.088, 15.584], [2.9, 2.855, 16.298], [4.583, 4.648, 22.957], [5.88, 9.897, 23.326], [6.364, 4.676, 19.069], [9.78, 9.777, 19.114], [3.118, 1.149, 21.559], [1.799, 2.829, 19.802], [4.583, 8.147, 22.957], [5.843, 10.339, 14.815], [6.328, 0.695, 17.274], [3.103, 2.663, 18.27], [3.114, 4.653, 21.561], [0.636, 6.398, 23.321], [8.372, 9.766, 17.578], [0.589, 1.154, 21.363], [4.585, 1.147, 22.955], [4.361, 8.892, 18.394], [7.076, 2.838, 19.738], [8.367, 1.147, 21.568], [5.878, 7.952, 19.162], [3.438, 2.9, 23.372], [3.438, 6.402, 23.376], [5.812, 1.851, 15.214], [4.467, 5.782, 16.114], [10.121, 4.977, 16.484], [8.602, 10.152, 15.723], [7.632, 7.356, 12.887], [9.007, 1.26, 17.835], [3.477, 10.51, 16.445], [9.646, 9.939, 14.314], [7.633, 3.549, 13.441], [0.911, 10.087, 14.937], [1.119, 7.867, 15.424], [4.869, 0.745, 11.469], [7.757, 3.028, 15.232], [9.906, 8.172, 13.848], [2.829, 9.934, 18.236], [0.655, 5.388, 10.476], [8.988, 6.15, 17.494], [5.786, 6.774, 11.061], [2.379, 6.032, 15.826], [0.571, 4.354, 12.243]]}, "notes_on_the_results": {"known_limit": "Where our DFT code holds a lanthanide's 4f shell in the core, it uses pslibrary's PAW files with an added f projector. That projector was set by agreement with VASP, so a repeat in VASP isn't wholly independent. "}, "run_times": ["melt and quench of 2 cells with the learned potential PET-MAD, 64 runs (164 atoms): 2,379 to 7,115 s each on 4 vCPUs (AMD EPYC, Intel Xeon).", "r²SCAN relaxation in our DFT code, 128 runs (164 atoms): 133 to 1,207 s each on 16 vCPUs (AMD EPYC, Intel Xeon).", "HSE06 single point in our DFT code, 4 runs (164 atoms): 446 to 975 s each on 16 vCPUs (AMD EPYC, Intel Xeon)."]}